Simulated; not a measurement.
{"formula": "CsKPdH4", "space_group": "I-4m2", "property": "relaxed structure and formation energy", "method": {"name": "r²SCAN", "program": "dft", "known_error": "On compounds other than oxides and halides in our tests, it missed measured formation enthalpies by 0.06 eV per atom and volumes by 1.6% on average. Its competing phases and elements may have used any of our builds. Put on one zero, their energies agreed within 0.13 meV per atom in nine of ten, but about one magnetic run in fifty ended in another state."}, "notes": ["A learned potential took the relaxation's first steps, and DFT finished it. No distortion of lower symmetry was looked for, except any that an order of spins or orbitals brings, so the crystal may be unstable against one.", "The hull is built from a list of measured and predicted phases of these elements, in the same method. Most of those were relaxed by a learned potential and then loosely by DFT, which in a few left the potential's cell as it was.", "In our tests the cohesive energies of 22 transition metals missed by 0.4 eV per atom on average, and a compound carries its elements' errors in proportion.", "The formation energy leaves out zero-point energy, which matters with so much hydrogen.", "The formation energy is relative to bcc Cs, bcc K, fcc Pd (ferromagnetic in r²SCAN, unlike the real metal; the moments lower that metal by about 10 meV per Pd atom) and H₂ molecules.", "Our list of phases has no other structure of this formula, so none was compared.", "The gap in r²SCAN is typically 20 to 30% too narrow, by our tests."], "structure": {"cell": {"a": 6.139, "c": 8.233}, "sites": [["Cs", "2a", 0, 0, 0], ["K", "2b", 0, 0, 0.5], ["Pd", "2c", 0, 0.5, 0.25], ["H", "8h", 0.1898, 0.6898, 0.25]], "relaxed_in": "r²SCAN", "before_relaxation": {"source": "a calculated one from the Open Quantum Materials Database", "space_group": "I-4m2", "cell": {"a": 6.068, "c": 8.083}, "sites": [["Cs", "2a", 0, 0, 0], ["K", "2b", 0, 0, 0.5], ["Pd", "2c", 0, 0.5, 0.25], ["H", "8h", 0.1936, 0.6936, 0.25]]}}, "values": {"formation_energy_eV_per_atom": -0.328, "energy_above_hull_meV_per_atom": 26, "cohesive_energy_eV_per_atom": 2.47, "band_gap_eV": 2.84, "gap_is_direct": false, "least_direct_gap_eV": 2.91, "density_g_per_cm3": 3.02, "volume_Å3_per_atom": 22.16, "magnetic_order": "none", "dimensions_of_bonding": 3, "is_polar": false, "nearest_neighbours_Å": {"Pd–H": 1.65, "Cs–H": 3.04, "K–H": 3.04}, "neighbours": {"Cs": "8 H at 3.04 Å", "K": "8 H at 3.04 Å", "Pd": "4 H at 1.65 Å [PdH₄ square]", "H": "1 Pd at 1.65 Å, 2 Cs at 3.04 Å and 2 K at 3.04 Å"}, "shortest_distances_of_other_pairs_Å": {"Cs–Pd": 3.7, "K–Pd": 3.7}, "lowest_mixture_of_other_formulas": [{"formula": "Cs2PdH4", "space_group": "P4_2/mnm", "share_of_atoms": 0.5, "formation_energy_eV_per_atom": -0.352, "structure_is_from": "the Materials Project"}, {"formula": "K2PdH4", "space_group": "I4/mmm", "share_of_atoms": 0.5, "formation_energy_eV_per_atom": -0.357, "structure_is_from": "the Materials Project"}], "energy_above_that_mixture_meV_per_atom": 26}, "notes_on_the_results": {"notes": ["No moments survive from a start with parallel spins.", "The band gap is indirect, from the zone-boundary point k = (0.5, 0.5, 0.5) to the zone-boundary point k = (0, 0, 1). The least direct gap lies at the zone-boundary point k = (0, 0, 1). Here k is in the reciprocal axes of the conventional cell."]}, "run_times": {"relaxation_and_ground_state": ["The learned potential PET-MAD, first guess at the structure, which DFT may not use (7 atoms): 8 s on 4 vCPUs (AMD EPYC).", "r²SCAN single point, 2 runs (7 atoms): 13 s (75 k-points, spin-polarised) and 14 s (7×7×7 k-mesh) on 4 vCPUs (Intel Xeon).", "r²SCAN relaxation (7 atoms, 75 k-points, 4 steps): 8 s on 4 vCPUs (Intel Xeon).", "r²SCAN single point with band energies, 2 runs (7 atoms, 75 k-points): 10 s (bands at 23 k-points) and 19 s (bands at 61 k-points) on 4 vCPUs.", "Together these used 4.8 vCPU-minutes."]}}